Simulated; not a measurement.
{"formula": "CaBiRh2O6", "space_group": "R3", "property": "magnetic ground state among collinear orders", "method": {"name": "r²SCAN", "program": "dft", "known_error": "On oxides and halides that come out as metals without a U in our tests, it told rightly whether a magnet has a net moment or is an antiferromagnet in 25 of 44, and gave moments to 32 of 38 that have no magnetic order. Its competing phases and elements may have used any of our builds. Put on one zero, their energies agreed within 0.13 meV per atom in nine of ten, but about one magnetic run in fifty ended in another state."}, "notes": ["The moments are spins alone, and a site's is that within a sphere whose radius is about 0.4 of its atom's shortest bond.", "A label such as Rh1 counts that element's sites, in the structure's order.", "The values with spin–orbit coupling rest on a further run, with no atom moved and the spins started along c. All the others leave it out.", "The polarisation is averaged over about 0.1 eV.", "Without a U, r²SCAN can turn an insulating oxide or halide with moments into a metal.", "r²SCAN can give a metal moments that are too large, or that the real one lacks, and can choose the wrong order."], "caution": "Some of these results are doubtful; see the notes after them.", "structure": {"cell": {"a": 5.579, "c": 13.24}, "sites": [["Ca", "3a", 0, 0, 0], ["Bi", "3a", 0, 0, 0.4955], ["Rh", "3a", 0, 0, 0.2664], ["Rh", "3a", 0, 0, 0.7657], ["O", "9b", 0.0145, 0.4139, 0.5243], ["O", "9b", 0.0294, 0.6109, 0.0315]], "relaxed_in": "r²SCAN", "starting_structure": "a calculated one from the Alexandria database"}, "values": {"magnetic_order": "ferromagnetic", "kind_of_order_is_decided_in_this_method": false, "net_moment_μB_per_formula_unit": 0.71, "magnetisation_T": 0.07, "site_moments_μB": {"Rh1": 0.17, "Rh2": 0.14, "O1": 0.06, "O2": 0.03}, "spin_polarisation_at_fermi_level_percent": 22, "with_spin_orbit": {"sizes_of_spin_moments_μB": {"Rh": 0.11}, "net_spin_moment_μB_per_formula_unit": 0.5}, "without_it_on_the_same_k_points": {"sizes_of_spin_moments_μB": {"Rh": 0.14}, "net_spin_moment_μB_per_formula_unit": 0.66}, "list_of_orders": [{"order": "parallel spins", "energy_meV_per_magnetic_atom": 0}, {"order": "no moments", "energy_meV_per_magnetic_atom": 2.8}]}, "ground_state": {"method": "r²SCAN", "program": "dft", "energy_above_hull_meV_per_atom": 57}, "notes_on_the_results": {"notes": ["By their coarse meshes of k-points, the list's energies can be several meV off.", "The magnetic order is undecided, since the lowest states are too close to rank with confidence. One of them has no moments, and the values are for another. The pairs that O bridges at over 140° are Rh–O–Rh at 3.90 Å (146 to 149°).", "No state is clearly lower than this one, of those found from 11 collinear starts. The list's distances and energies, per Rh, are from rougher runs with fewer k-points, on the structure relaxed from parallel spins. With the full k-points, and relaxed only where that promised a gain, the best other state lies 1.9 meV per Rh higher. One rougher run, whose opposed spins are slight within the atomic spheres, ended 0.6 meV per Rh above parallel spins, and isn't counted among the other states.", "The majority spin has a gap of 0.88 eV, with the Fermi level within 0.05 eV of its lower edge."]}}